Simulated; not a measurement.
{"formula": "TaVNi", "space_group": "Imma", "property": "magnetic ground state among collinear orders", "method": {"name": "r²SCAN", "program": "dft", "known_error": "On metals of V to Ni other than oxides and halides in our tests, it told rightly whether a magnet has a net moment or is an antiferromagnet in 82 of 96, made strong magnets' net moments 14% too large on average, and gave moments to 13 of 22 that have no magnetic order. Its competing phases and elements may have used any of our builds. Put on one zero, their energies agreed within 0.13 meV per atom in nine of ten, but about one magnetic run in fifty ended in another state."}, "notes": ["The moments are spins alone, and a site's is that within a sphere whose radius is about 0.4 of its atom's shortest bond.", "The values with spin–orbit coupling rest on a further run, with no atom moved and the spins started along c. All the others leave it out.", "Moments that are too large can reverse the polarisation's sign, as they do in iron.", "In our tests r²SCAN made most magnetic metals' net moments too large, a few by over half. A weak moment can be several times too large, and even a large one may not be real."], "caution": "Some of these results are doubtful; see the notes after them.", "structure": {"cell": {"a": 4.777, "b": 4.956, "c": 6.988}, "sites": [["Ta", "4e", 0, 0.25, 0.6225], ["V", "4c", 0.25, 0.25, 0.25], ["Ni", "4a", 0, 0, 0]], "relaxed_in": "r²SCAN", "starting_structure": "a calculated one from the Alexandria database"}, "values": {"magnetic_order": "ferromagnetic", "kind_of_order_is_decided_in_this_method": true, "net_moment_μB_per_formula_unit": 0.81, "magnetisation_T": 0.23, "site_moments_μB": {"Ta": 0.07, "V": 0.31, "Ni": 0.38}, "spin_polarisation_at_fermi_level_percent": -7, "with_spin_orbit": {"sizes_of_spin_moments_μB": {"V": 0.28, "Ni": 0.36}, "net_spin_moment_μB_per_formula_unit": 0.74}, "without_it_on_the_same_k_points": {"sizes_of_spin_moments_μB": {"V": 0.3, "Ni": 0.37}, "net_spin_moment_μB_per_formula_unit": 0.79}, "list_of_orders": [{"order": "parallel spins", "energy_meV_per_magnetic_atom": 0}, {"order": "spins opposed in all of the Ni–Ni pairs at 4.23 Å (no moment on V and 0.2 μB on Ni)", "energy_meV_per_magnetic_atom": 6.2}, {"order": "no moments", "energy_meV_per_magnetic_atom": 7.5}]}, "ground_state": {"method": "r²SCAN", "program": "dft", "energy_above_hull_meV_per_atom": 50}, "notes_on_the_results": {"notes": ["By their coarse meshes of k-points, the list's energies can be several meV off.", "The polarisation is averaged over about 0.1 eV, and is negative since it favours the minority spin.", "Another structure of this formula, one from the Materials Project in space group Amm2, lies 38 meV per atom below the crystal.", "DFT often gives a metal weak moments that the real one lacks, so this one's may not be real.", "This is the lowest state found from 11 collinear starts. The list's distances and energies, per V or Ni atom, are from rougher runs with fewer k-points, on the structure relaxed from parallel spins. With the two compared states relaxed and with the full k-points, the best other state lies 6.6 meV per V or Ni atom higher."]}}